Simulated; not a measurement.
{"formula": "La3ZnN", "space_group": "P4/mbm", "property": "plasma frequency and Fermi velocity", "method": {"name": "r²SCAN+rVV10", "program": "The DFT code and BoltzTraP2 26.3.1", "known_error": "In our tests on 28 metals, its plasma frequencies missed the measured ones by 13% in the median and were mostly too high, most of all in the magnets Fe and FeSn, at 1.7 and 2.6 times the measured."}, "notes": ["BoltzTraP2 interpolated the bands from 1365 irreducible k-points. The sums over the Fermi surface are at 300 K, without spin–orbit coupling. The plasma frequency is Drude's, unscreened. All electrons are taken to have one mean free path λ, which isn't calculated. Correlations that make electrons heavier are left out."], "caution": "The crystal's structure or ground state is in some doubt; see the notes after the results.", "values": {"plasma_frequency_eV": 3.64, "rms_fermi_velocity_1e5_m_per_s": 3.97, "resistivity_times_mean_free_path_1e-16_ohm_m2": 15.7, "lowest_plasma_frequency_eV": 3.13, "highest_plasma_frequency_eV": 4.47, "resistivity_times_mean_free_path_along_best_axis_1e-16_ohm_m2": 11.0, "resistivity_times_mean_free_path_along_worst_axis_1e-16_ohm_m2": 20.0}, "structure": {"cell": {"a": 7.033, "c": 5.166}, "sites": [["La", "2a", 0, 0, 0], ["La", "4h", 0.1983, 0.6983, 0.5], ["Zn", "2d", 0, 0.5, 0], ["N", "2b", 0, 0, 0.5]], "relaxed_in": "r²SCAN+rVV10", "starting_structure": "a calculated one from the Alexandria database"}, "ground_state": {"method": "r²SCAN+rVV10", "program": "dft", "energy_above_hull_meV_per_atom": 38, "magnetic_order": "none"}, "notes_on_the_results": {"notes": ["The plasma frequency is 3.13 eV in the ab plane and 4.47 along c, with a root mean square of 3.64. On their own k-mesh, these sums have 0.82 states per eV and atom at the Fermi level.", "The resistivity times λ is 20.0 × 10⁻¹⁶ Ω m² in the ab plane and 11.0 along c, with a harmonic mean of 15.7.", "The remaining notes are on the crystal's structure and ground state.", "The crystal lies 38 meV per atom above another structure of this formula, one from OQMD in space group Pnma."]}, "run_times": {"this_property": ["r²SCAN+rVV10 single point with band energies, 9 runs (10 atoms, 160 k-points): from 9 s (bands at 90 k-points) to 57 s (bands at 1,365 k-points) on 16 vCPUs (Intel Xeon), summing to 4.9 min.", "BoltzTraP2, band interpolation and Boltzmann transport, 5 runs (10 atoms, 9 bands): from 3 s (42 irreducible k-points) to 14 s (1,365 irreducible k-points) on 4 vCPUs (AMD EPYC), summing to 32 s.", "Together these used 81 vCPU-minutes."]}}